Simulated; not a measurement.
{"kind": "a ferroelectric domain wall's energy and its barrier to moving", "material": "GaN", "phase": "wurtzite (P6₃mc), whose non-polar parent has flat hexagonal layers. That phase is assumed, and needn't be the stable one, nor switch in practice", "condition": "a bulk crystal strained across its polar axis, by −2% in both directions, with c relaxed, as in a film", "wall": "180° wall on (11-20), the armchair inversion boundary", "method": "Plane-wave PAW DFT at 0 K, with no applied field and no zero-point energy, in our DFT code, whose builds are named with the runs below. The main method is r²SCAN+rVV10, on whose forces the structures were relaxed. The periodic cell has 60 sites and two walls, and is 23 Å long. Its first two vectors are the single domain's, and its third was free, under that domain's own stress, so that the energies are enthalpies. The two domains were joined at a plane and relaxed, from 3 starts. The learned potential PET-MAD then relaxed 15 shaken or shifted copies of one wall, and found no other low form that passed our tests. The step is a climbing elastic band of 7 images, on which one wall moves by 1.56 Å to its next like place, everywhere at once. PET-MAD relaxed 4 starting paths, and DFT 1 of them, with steps that the potential proposed. All that was done again in r²SCAN and PBEsol, each from its own relaxed crystal. The values in LDA and HSE06 are single points on the main method's structures, stretched to each one's own lattice, which tend to agree better than separate relaxations would. VASP 6.6.1 repeated the main method's points, with its own PAW potentials at 600 eV, and a roughly converged run put another spin state of one structure 3.9 eV higher. Our DFT code's energies are on a 4×4×1 k-mesh through Γ, where the relaxations had it shifted, at a cutoff of 540 eV (510 in HSE06). Its search for lower electronic states was on for each of those points, which were closed shells, without spin. A real wall moves far more easily, by small nuclei and with the help of heat.", "numerical_checks": "In a few early wurtzites and PbTiO₃, VASP's wall energies and barriers on the same structures lay within 3% of these. In 19 walls a search three times as wide changed no energy by over 0.1%, and lowered no barrier by over 3.4 mJ/m² (7%). In short cells of 17 wurtzites and PbTiO₃ the RPA's wall energies lay 3 to 14% over r²SCAN's, and its barriers within 9%. In AgI, CuI and CuBr its energies were 25 to 290% higher, and its barriers up to 41%. In nine fluorites its energies lay within 3%, but for the Pbca wall's, which were about 10 mJ/m² (35 to 71%) lower, and its barriers were up to 54% higher. In longer cells GaN's values moved by under 1%, and the energy and barrier of PbTiO₃'s 90° wall by 1.5 and 11%.", "series": ["The 180° wall on (11-20), the armchair inversion boundary, in bulk GaN that is strained across its polar axis, changing the biaxial strain"], "lab_check": "No measured barrier or binding energy was found, nor any directly measured wall energy, so those are unchecked. The main method met five of six marks on walls' structure and gap, which were set beforehand. At GaN's (10-10) wall one domain's Ga layers lie 7.5 pm along c from the other's N layers, against a measured 8 ± 1 (7% less), and the wall expands by 4.7 pm, against 0 ± 4, which is the miss (1.7% of the planes' spacing; Labat et al., doi:10.1021/acsnano.5b03857). That plane is lower than (11-20), as is seen. The gap there is unchanged within 0.4%, where luminescence suggests a fall of 0.55% (arXiv:1607.04036). That met its mark only barely, so small changes of a gap shouldn't be trusted. In GaN with 31% Sc, the steps between facing columns are 2% larger for the metals, and 15% smaller for N, than those imaged in a film that its authors modelled at that share (arXiv:2312.08645).", "wall_energy_mJ_per_m2": {"r²SCAN+rVV10": 450.0, "r²SCAN": 422.4, "PBEsol": 419.7, "LDA": 458.3, "HSE06": 407.7, "r²SCAN+rVV10 in VASP": 457.8}, "barrier_to_one_step_mJ_per_m2": {"r²SCAN+rVV10": 373.5, "r²SCAN": 369.2, "PBEsol": 358.5, "LDA": 382.6, "HSE06": 370.8, "r²SCAN+rVV10 in VASP": 377.3}, "agreement": "The methods agree on the sign of the wall's energy, and span 11% of the largest value. The methods agree on the sign of the barrier, and span 6% of the largest value.", "frame": "The wall lies in the xy plane, with the domain A above it and B below, and a step moves it upwards, so that B grows. From the non-polar parent, A's cations are shifted against its anions towards +x, and B's towards −x, and at a 90° wall both towards +z as well. A row is a line of atoms along x.", "in_r²SCAN+rVV10": {"single_domain": {"lattice_Å": {"a": 3.113, "c": 5.225}, "tensile_stress_GPa": {"a": -9.7, "c": 0.0}, "change_of_polarisation_as_the_wall_passes_by_Berry_phases_µC_per_cm2": 285.3}, "expansion_across_the_wall_pm": 6, "offset_of_A's_cation_lattice_from_B's_along_x_and_y_pm": [75, 0], "rows_across_the_wall": {"columns": "element, height above the wall (Å), shift along x (Å) from the middle of its three anions in the basal plane and the two along c", "rows": ["Ga -5.4 -0.671", "Ga -5.4 -0.671", "Ga -3.9 -0.674", "Ga -3.9 -0.674", "Ga -2.3 -0.678", "Ga -2.3 -0.678", "Ga -0.8 -0.531", "Ga -0.8 -0.531", "Ga 0.8 0.531", "Ga 0.8 0.531", "Ga 2.3 0.678", "Ga 2.3 0.678", "Ga 3.9 0.674", "Ga 3.9 0.674", "Ga 5.4 0.671", "Ga 5.4 0.671"]}, "bonds_and_charges": {"about": "An ion's neighbours are the counter-ions within 1.27 times the mean of its three shortest bonds.", "in_a_domain": {"Ga": {"ions_by_number_of_neighbours": {"4": 2}, "shortest_mean_longest_bond_Å": [1.919, 1.924, 1.941], "least_and_most_Bader_charge": [1.68, 1.68]}, "N": {"least_and_most_Bader_charge": [-1.68, -1.68]}}, "within_2.9_Å_of_the_wall": {"Ga": {"ions_by_number_of_neighbours": {"4": 8}, "shortest_mean_longest_bond_Å": [1.88, 1.917, 1.966], "least_and_most_Bader_charge": [1.68, 1.69]}, "N": {"least_and_most_Bader_charge": [-1.69, -1.68]}}, "the_same_at_the_top_of_the_step": {"Ga": {"ions_by_number_of_neighbours": {"3": 1, "4": 7}, "shortest_mean_longest_bond_Å": [1.859, 1.912, 2.042], "least_and_most_Bader_charge": [1.65, 1.7]}, "N": {"least_and_most_Bader_charge": [-1.72, -1.67]}}}, "step": {"wall's_area_in_the_cell_Å2": 28.2, "images'_energies_meV": [0, 234, 555, 657, 566, 657, 553, 232, 0], "share_of_the_step's_dipole_by_formal_charges": [0.0, 0.12, 0.24, 0.34, 0.5, 0.66, 0.77, 0.88, 1.0], "furthest_move": "Ga, by 0.71 Å", "order": "The cell's 2 moving rows go one after another.", "field_that_would_tilt_every_image_below_the_start_to_first_order_MV_per_cm": 30.0}}, "in_r²SCAN": {"lattice_Å": {"a": 3.12, "c": 5.234}, "tensile_stress_GPa": {"a": -9.7, "c": 0.0}, "change_of_polarisation_as_the_wall_passes_by_Berry_phases_µC_per_cm2": 283.6}, "in_PBEsol": {"lattice_Å": {"a": 3.119, "c": 5.236}, "tensile_stress_GPa": {"a": -9.2, "c": 0.0}, "change_of_polarisation_as_the_wall_passes_by_Berry_phases_µC_per_cm2": 284.2}, "band_edges": {"about": "On the k-mesh, with the potentials lined up in the middles of the domains.", "r²SCAN+rVV10": {"gap_of_a_single_domain_eV": 2.437, "gap_of_the_cell_with_walls_eV": 2.525, "shifts_of_its_valence_and_conduction_edges_eV": [-0.02, 0.06]}, "HSE06": {"gap_of_a_single_domain_eV": 3.313, "gap_of_the_cell_with_walls_eV": 3.408, "shifts_of_its_valence_and_conduction_edges_eV": [-0.03, 0.07]}}, "structure_in_r²SCAN+rVV10": {"about": "The atoms within 5.5 Å of the plane where the domains were joined, in Å.", "cell": [[5.225, 0.0, 0.0], [0.0, 5.393, 0.0], [0.001, 2.695, 23.462]], "atoms": ["Ga -0.378 4.404 -5.472", "Ga 2.235 0.811 -5.472", "N 0.293 0.809 -5.472", "N 2.906 4.405 -5.473", "Ga -0.380 1.710 -3.917", "Ga 2.233 3.505 -3.918", "N 0.293 3.506 -3.915", "N 2.905 1.708 -3.915", "Ga -0.381 4.409 -2.356", "Ga 2.231 0.806 -2.356", "N 0.300 0.804 -2.362", "N 2.912 4.411 -2.363", "Ga -0.357 1.732 -0.835", "Ga 2.256 3.482 -0.835", "N 0.289 3.498 -0.831", "N 2.902 1.717 -0.831", "Ga 0.349 4.429 0.842", "Ga 2.962 0.786 0.842", "N -0.297 0.802 0.839", "N 2.315 4.413 0.839", "Ga 0.374 1.712 2.364", "Ga 2.986 3.502 2.364", "N -0.308 3.500 2.370", "N 2.305 1.715 2.370", "Ga 0.371 4.406 3.925", "Ga 2.984 0.808 3.925", "N -0.301 0.810 3.923", "N 2.311 4.404 3.923", "Ga 0.370 1.708 5.479", "Ga 2.982 3.506 5.479", "N -0.302 3.505 5.479", "N 2.311 1.709 5.479"]}, "run_times": ["r²SCAN+rVV10 relaxation of the unit cell in our DFT code, with starts or steps proposed by the learned potential PET-MAD, and its Berry phases, 2 runs (4 atoms): 25 to 32 s each on 8 vCPUs (AMD EPYC).", "r²SCAN+rVV10 relaxations and elastic bands of a clean wall in our DFT code, with starts or steps proposed by the learned potential PET-MAD (60 atoms): 568 s on 8 vCPUs (AMD EPYC).", "r²SCAN+rVV10 single points in our DFT code, with a search for lower electronic states (60 atoms): 67 s on 8 vCPUs (AMD EPYC).", "LDA relaxation of the unit cell in our DFT code, with starts or steps proposed by the learned potential PET-MAD, and its Berry phases, 2 runs (4 atoms): 28 to 38 s each on 8 vCPUs (AMD EPYC).", "LDA single points in our DFT code, with a search for lower electronic states (60 atoms): 44 s on 8 vCPUs (AMD EPYC).", "HSE06 relaxation of the unit cell in our DFT code, with starts or steps proposed by the learned potential PET-MAD, 2 runs (4 atoms): 28 s each on 8 vCPUs (AMD EPYC).", "HSE06 single points in our DFT code, with a search for lower electronic states (60 atoms): 34 s on one H100.", "r²SCAN relaxation of the unit cell in our DFT code, with starts or steps proposed by the learned potential PET-MAD, and its Berry phases, 2 runs (4 atoms): 25 to 29 s each on 8 vCPUs (AMD EPYC).", "r²SCAN relaxations and elastic bands of a clean wall in our DFT code, with starts or steps proposed by the learned potential PET-MAD (60 atoms): 456 s on 8 vCPUs (AMD EPYC).", "r²SCAN single points in our DFT code, with a search for lower electronic states (60 atoms): 65 s on 8 vCPUs (AMD EPYC).", "PBEsol relaxation of the unit cell in our DFT code, with starts or steps proposed by the learned potential PET-MAD, and its Berry phases, 2 runs (4 atoms): 22 to 30 s each on 8 vCPUs (AMD EPYC).", "PBEsol relaxations and elastic bands of a clean wall in our DFT code, with starts or steps proposed by the learned potential PET-MAD (60 atoms): 470 s on 8 vCPUs (AMD EPYC).", "PBEsol single points in our DFT code, with a search for lower electronic states (60 atoms): 52 s on 8 vCPUs (AMD EPYC)."]}